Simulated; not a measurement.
{"formula": "Cd0.625Mg0.375GeAs2", "space_group": "I-42d", "property": "random alloy", "of": {"alloy": "Cd1-xMgxGeAs2", "x": 0.375}, "method": {"name": "r²SCAN+rVV10 on a special quasirandom cell of 96 atoms, at 0 K and without the entropy of mixing; the gap is HSE06's without spin–orbit coupling, self-consistent on one k-point, plus what a dense mesh adds in the end members, and with degenerate band edges averaged", "program": "The DFT code, and icet 4.0 for the arrangement", "known_error": "In our tests on 14 alloys of tetrahedral semiconductors, the gap (with spin–orbit coupling, where that was calculated) was on average 0.2 eV narrower than the measured one (mostly at low temperature); outside the nitrides the bowing was on average 0.1 eV off, and usually too small; and six alloys' interaction parameters lay on average 0.03 eV from those fitted to phase diagrams, usually above."}, "notes": ["The distances are means over each shared site's 4 nearest atoms."], "structure": {"cell": {"a": 5.952, "c": 11.166}, "sites": [[{"Cd": 0.625, "Mg": 0.375}, "4a", 0, 0, 0], ["Ge", "4b", 0, 0, 0.5], ["As", "8d", 0.2772, 0.25, 0.125]], "relaxed_in": "r²SCAN+rVV10", "starting_structure": "one between the relaxed CdGeAs2 and MgGeAs2, both begun in the structure of CdGeAs2, which is a calculated one from the Materials Project"}, "values": {"band_gap_eV": 0.91, "band_gap_with_spin_orbit_eV": null, "gap_type": "direct", "valence_top_at": "Γ", "conduction_bottom_at": "Γ", "bowing_at_this_x_eV": 0.03, "end_members_gaps_in_this_structure_eV": {"CdGeAs2": 0.52, "MgGeAs2": 1.57}, "mixing_energy_meV_per_atom": -0.3, "interaction_parameter_eV_per_shared_site": -0.005, "formation_energy_eV_per_atom": -0.213, "density_g_per_cm3": 5.07, "volume_Å3_per_atom": 24.72, "volume_above_vegards_law_percent": 0.0, "mean_nearest_neighbour_distances_Å": {"Cd–As": 2.64, "Mg–As": 2.6}}, "ground_state": {"method": "r²SCAN+rVV10", "program": "dft", "energy_above_hull_meV_per_atom": 5}, "notes_on_the_results": {"notes": ["The gap with spin–orbit coupling has no value, since an end member's gap in r²SCAN+rVV10 is too narrow for the coupling's change to be told. Taken as it stands, the coupling's change of −0.05 eV would give 0.86 eV.", "Among measured and predicted phases the hull is of CdGeAs2 (I-42d), Mg3As2 (Ia-3), GeAs (C2/m) and GeAs2 (Pbam), and lies 5 meV per atom below the end members in this structure, from which the mixing energy is taken.", "The structure is the supercell's average, in CdGeAs2's symmetry, and the atoms lie up to 0.05 Å from its sites. A learned potential took the relaxation's first steps, and DFT finished it.", "The formation energy is relative to hcp Cd, hcp Mg, diamond Ge and grey As."]}, "run_times": {"this_property": ["r²SCAN+rVV10 single point, 5 runs (8 atoms): from 4 s (75 k-points, light settings) to 9 s (256 k-points) on 4 vCPUs (AMD EPYC), summing to 35 s.", "r²SCAN+rVV10 relaxation (8 atoms, 200 k-points, 5 steps): 9 s on 16 vCPUs (AMD EPYC).", "r²SCAN+rVV10 single point with band energies, 3 runs (8 atoms, 147 k-points): from 8 s (bands at 3 k-points) to 13 s (bands at 70 k-points) on 4 vCPUs (AMD EPYC), summing to 30 s.", "The learned potential PET-MAD, first guess at the structure, which DFT may not use (8 atoms): 17 s on 4 vCPUs (AMD EPYC).", "r²SCAN+rVV10 single point, 4 runs (8 atoms): from 10 s (200 k-points) to 14 s (96 k-points) on 4 vCPUs (AMD EPYC), summing to 49 s.", "r²SCAN+rVV10 relaxation (8 atoms, 75 k-points, 5 steps): 11 s on 4 vCPUs (AMD EPYC).", "r²SCAN+rVV10 relaxation (96 atoms, 2×2×2 k-mesh, 4 steps): 2.7 min on 16 vCPUs (AMD EPYC).", "r²SCAN+rVV10 single point with band energies, 4 runs (8 atoms): from 8 s (12 k-points, bands at 4 k-points) to 14 s (75 k-points, bands at 49 k-points) on 4 vCPUs (AMD EPYC), summing to 40 s.", "r²SCAN+rVV10 single point with band energies (96 atoms, 1 k-point, bands at 1 k-point): 26 s on 16 vCPUs (AMD EPYC).", "The learned potential PET-MAD, relaxations of the shaken end members, with the choice of their supercell (96 atoms): 58 s on 4 vCPUs (AMD EPYC).", "HSE06 single point with band energies, 4 runs (8 atoms, bands at 4 k-points): from 19 s (12 k-points) to 30 s (75 k-points) on 16 vCPUs (AMD EPYC), summing to 94 s.", "icet and the learned potential PET-MAD, search for a special quasirandom structure, and its relaxation to start DFT from (96 atoms): 35 s on 4 vCPUs (AMD EPYC).", "r²SCAN+rVV10+SOC single point with band energies, 2 runs (8 atoms, 12 k-points, bands at 4 k-points): 20 to 24 s each on 4 vCPUs (AMD EPYC).", "HSE06 single point with unfolded bands (96 atoms, 1 k-point, bands at 1 k-point): 26 min on 32 vCPUs (AMD EPYC).", "Together these used 16 vCPU-hours.", "Its runs, timed or not, include those on its pure end members."]}}